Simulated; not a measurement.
{"formula": "In0.938Mo0.062P", "space_group": "F-43m", "property": "random alloy", "of": {"alloy": "In1-xMoxP", "x": 0.062}, "method": {"name": "r²SCAN+rVV10 on a special quasirandom cell of 64 atoms, at 0 K and without the entropy of mixing; the gap is HSE06's without spin–orbit coupling, from that cell's highest filled level to its lowest empty one", "program": "The DFT code, and icet 4.0 for the arrangement", "known_error": "In our one test on a magnet of a 4d or 5d metal HSE06's gap was about 2 eV wider than the measured one, and in 44 magnetic insulators of 3d metals it missed by 0.7 eV on average."}, "notes": ["Those differ slightly, which adds to the error of any difference between the runs, and can by itself fail a check.", "The gap is that of one small arrangement, whose outermost levels may lie on a few atoms, so it can differ in a larger cell.", "In our tests two codes' mixing energies differed by up to 1.3 meV per atom, which here would be 0.04 eV in the interaction parameter.", "The cell's spins were started in the antiferromagnetic order that was found for MoP. No other start was tried, so a lower state may exist, and a real alloy's spins may be disordered. The mixing energy is taken from each end member's own lowest state, which for InP has no moments.", "Without a U, r²SCAN's gap in a compound with moments on an open d shell can be several times too narrow, or missing.", "HSE06 can hold up the moments of an open d shell, and open a false gap in a compound that is really a metal, or make a real gap far too wide.", "r²SCAN+rVV10 can choose the wrong magnetic order for an end member, or give one to a crystal that really has none.", "The cell holds only 2 Mo atoms, so it is a rough stand-in for a random alloy.", "The distances are means over each shared site's 4 nearest atoms."], "caution": "Some of these results are doubtful; see the notes after them.", "values": {"band_gap_eV": 0.68, "mixing_energy_meV_per_atom": 30.3, "interaction_parameter_eV_per_shared_site": 1.033, "formation_energy_eV_per_atom": -0.29, "net_spin_moment_μB_per_atom": null, "mean_sizes_of_spin_moments_in_atomic_spheres_μB": {"Mo": 1.08}, "density_g_per_cm3": 4.77, "volume_Å3_per_atom": 25.19, "volume_above_vegards_law_percent": 0.3, "mean_nearest_neighbour_distances_Å": {"In–P": 2.55, "Mo–P": 2.39}}, "structure": {"cell": {"a": 5.863}, "sites": [[{"In": 0.938, "Mo": 0.062}, "4a", 0, 0, 0], ["P", "4c", 0.25, 0.25, 0.25]], "relaxed_in": "r²SCAN+rVV10", "starting_structure": "one between the relaxed InP and MoP, both begun in the structure of InP, which is a measured one from the Crystallography Open Database"}, "ground_state": {"method": "r²SCAN+rVV10", "program": "dft", "energy_above_hull_meV_per_atom": 86}, "notes_on_the_results": {"notes": ["By a learned potential, MoP would distort in this structure and gain 480 meV per atom. Its energy and volume leave that out, while the alloy's cell was free to distort, so the mixing energy may be too low, and the departure from Vegard's law may be the distortion's.", "Among measured and predicted phases the hull is of InP (F-43m) and MoP (P-6m2), and lies 56 meV per atom below the end members in this structure, from which the mixing energy is taken.", "The cell's net moment of 0.06 μB per atom doesn't count as a value, since it depends on how this one arrangement shares the atoms between the two directions of spin.", "The structure is the supercell's average, in InP's symmetry, and the atoms lie up to 0.19 Å from its sites. A learned potential took the relaxation's first steps, and DFT finished it.", "The formation energy is relative to fcc In, bcc Mo and black P (measured enthalpies usually start from red P or else from white P, which lies higher)."]}, "run_times": {"this_property": ["r²SCAN+rVV10 single point, 15 runs: from 4 s (2 atoms, 9×9×9 k-mesh) to 20 s (8 atoms, 432 k-points, spin-polarised, light settings) on 4 vCPUs, summing to 2.2 min.", "r²SCAN+rVV10 single point, 3 runs (8 atoms, spin-polarised): from 10 s (432 k-points, light settings) to 13 s (588 k-points) on 16 vCPUs (AMD EPYC), summing to 34 s.", "r²SCAN+rVV10 single point (64 atoms, 96 k-points, spin-polarised): 7.2 min on 32 vCPUs (AMD EPYC).", "r²SCAN+rVV10 relaxation, 7 runs: from 5 s (4 atoms, 9×9×9 k-mesh, 3 steps) to 11 s (2 atoms, 13×13×13 k-mesh, spin-polarised, 5 steps) on 4 vCPUs, summing to 57 s.", "r²SCAN+rVV10 relaxation, 10 runs: from 9 s (2 atoms, 17×17×17 k-mesh, spin-polarised, 5 steps) to 9.3 min (64 atoms, 36 k-points, spin-polarised, 4 steps) on 16 vCPUs (AMD EPYC), summing to 12 min.", "r²SCAN+rVV10 single point with band energies, 2 runs (2 atoms, 6×6×6 k-mesh): 3 s (bands at 45 k-points) and 11 s (bands at 8 k-points) on 4 vCPUs (Intel Xeon).", "r²SCAN+rVV10 single point with band energies (8 atoms, 588 k-points, bands at 149 k-points, spin-polarised): 22 s on 16 vCPUs (AMD EPYC).", "r²SCAN+rVV10 single point with band energies, 2 runs (64 atoms, 96 k-points, spin-polarised): 8.8 min (bands at 38 k-points) and 12 min (bands at 79 k-points) on 32 vCPUs (AMD EPYC).", "The learned potential PET-MAD, first guess at the structure, which DFT may not use (2 atoms): 23 s on 4 vCPUs (AMD EPYC).", "r²SCAN+rVV10 relaxation, 8 runs: from 10 s (4 atoms, 9×9×9 k-mesh, 3 steps) to 17 min (8 atoms, 256 k-points, spin-polarised, 21 steps) on 16 vCPUs (AMD EPYC), summing to 32 min.", "r²SCAN+rVV10 single point, 2 runs (spin-polarised): 31 s (4 atoms, 2,916 k-points) and 56 s (8 atoms, 675 k-points) on 16 vCPUs (AMD EPYC).", "The learned potential PET-OMat, relaxations of the shaken end members, with the choice of their supercell (64 atoms): 3.1 min on 4 vCPUs (AMD EPYC).", "icet and the learned potential PET-OMat, search for a special quasirandom structure, and its relaxation to start DFT from (64 atoms): 43 s on 4 vCPUs (AMD EPYC).", "HSE06 single point with band energies, 2 runs (64 atoms, 4 k-points, spin-polarised): 2.9 h (bands at 8 k-points) and 4.4 h (bands at 3 k-points) on 32 vCPUs (AMD EPYC).", "HSE06 single point (64 atoms, 4 k-points, spin-polarised): 34 min on 32 vCPUs (AMD EPYC).", "Together these used 280 vCPU-hours.", "Its runs, timed or not, include those on its pure end members."]}}